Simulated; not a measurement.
{"formula": "C15H17N3O2S", "space_group": "P-1", "property": "Bader charges", "method": {"name": "r²SCAN+rVV10, with Bader's analysis of the density", "program": "our DFT code", "known_error": "In our tests on over 100 crystals, our DFT code's and VASP's mean charges of an element differed by 0.01 e in the median, and by about 0.3 e at most, in perchlorates, where our DFT code's match a calculation with all the electrons."}, "notes": ["Sites are numbered by element in the order of the structure's list, and are given only where an element's atoms differ by 0.05 e or more.", "A Bader charge is not an oxidation state: in a salt it's usually smaller, and in an alloy it also counts how the atoms share the space.", "Our own script averages the atoms' charges, and gives any maximum of the density on a bond between two like atoms of a non-metal or metalloid to those atoms."], "caution": "The crystal's structure or ground state is in some doubt; see the notes after the results.", "values": {"mean_charges_e": {"C": 0.12, "H": 0.1, "O": -0.51, "N": -0.78, "S": -0.06}, "charges_of_unlike_sites_e": {"C1": 0.02, "C2": -0.04, "C3": 0.05, "C4": 0.0, "C5": 0.27, "C6": -0.02, "C7": 0.0, "C8": 0.42, "C9": 0.01, "C10": 0.01, "C11": 0.42, "C12": 0.46, "C13": 0.21, "C14": -0.02, "C15": -0.02, "H1": 0.03, "H2": -0.01, "H3": 0.11, "H4": 0.04, "H5": 0.05, "H6": 0.06, "H7": 0.44, "H8": 0.06, "H9": 0.04, "H10": 0.01, "H11": 0.1, "H12": 0.11, "H13": -0.01, "H14": 0.07, "H15": 0.48, "H16": 0.02, "H17": 0.04, "N1": 0.31, "N2": -1.31, "N3": -1.34}, "mean_basin_volumes_Å3": {"C": 9.4, "H": 6.1, "O": 16.8, "N": 10.9, "S": 30.1}}, "structure": {"cell": {"a": 6.899, "b": 8.225, "c": 12.594, "alpha": 88.08, "beta": 76.25, "gamma": 86.63}, "sites": [["C", "2i", 0.1419, 0.3889, 0.384], ["C", "2i", 0.1444, 0.0521, 0.7663], ["C", "2i", 0.1536, 0.7834, 0.9496], ["C", "2i", 0.1643, 0.2741, 0.4625], ["C", "2i", 0.1874, 0.3437, 0.2751], ["C", "2i", 0.2115, 0.8778, 0.7461], ["C", "2i", 0.2197, 0.761, 0.8289], ["C", "2i", 0.2309, 0.1127, 0.4342], ["C", "2i", 0.2549, 0.1854, 0.2449], ["C", "2i", 0.2771, 0.0694, 0.3237], ["C", "2i", 0.2849, 0.7992, 0.645], ["C", "2i", 0.3023, 0.6152, 0.7784], ["C", "2i", 0.3054, 0.8517, 0.534], ["C", "2i", 0.3137, 0.8518, -0.0012], ["C", "2i", 0.3457, 0.4572, 0.8302], ["H", "2i", 0.0132, 0.0897, 0.735], ["H", "2i", 0.018, 0.864, 0.9672], ["H", "2i", 0.0958, 0.5136, 0.4051], ["H", "2i", 0.1028, 0.0752, 0.8537], ["H", "2i", 0.1111, 0.6666, 0.9897], ["H", "2i", 0.1328, 0.3074, 0.5478], ["H", "2i", 0.2034, 0.0707, 0.5934], ["H", "2i", 0.2098, 0.3896, 0.8569], ["H", "2i", 0.2636, 0.1342, 0.7304], ["H", "2i", 0.2602, 0.8648, 0.0871], ["H", "2i", 0.288, 0.1537, 0.1596], ["H", "2i", 0.3297, 0.9463, 0.3011], ["H", "2i", 0.3571, 0.9707, 0.9621], ["H", "2i", 0.4003, 0.4768, 0.903], ["H", "2i", 0.401, 0.5589, 0.6105], ["H", "2i", 0.4475, 0.7698, 0.9842], ["H", "2i", 0.4564, 0.3812, 0.7741], ["O", "2i", 0.0961, 0.6016, 0.2217], ["O", "2i", 0.2164, 0.4247, 0.0958], ["N", "2i", 0.1649, 0.4639, 0.1925], ["N", "2i", 0.2442, 0.011, 0.5221], ["N", "2i", 0.3383, 0.6405, 0.6693], ["S", "2i", 0.3971, 0.7259, 0.4291]], "relaxed_in": "r²SCAN+rVV10", "starting_structure": "a measured one from the Crystallography Open Database"}, "ground_state": {"method": "r²SCAN+rVV10", "program": "our DFT code", "energy_above_hull_meV_per_atom": 244, "magnetic_order": "none"}, "notes_on_the_results": {"notes": ["The remaining notes are on the crystal's structure and ground state.", "In our tests on crystals of molecules, so narrow a gap in r²SCAN+rVV10 was typically 25 to 40% narrower than HSE06's, which may itself be too narrow."]}, "run_times": {"this_property": ["Our DFT code, r²SCAN+rVV10 single point with Bader charges (76 atoms, 72 k-points): 34 s on 16 vCPUs (AMD EPYC)."]}}